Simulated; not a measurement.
{"film": "amorphous In–Y oxide (In:Y = 5:1)", "defect": "an oxygen vacancy", "method": "Plane-wave PAW DFT in our DFT code, at the one k-point (¼, ¼, ¼) and at the film's own fixed lattice. r²SCAN found the structures, with the middle of a smooth cutoff at 330 eV in the searches and then at 540 eV. HSE06, DD-PBE0 and HISS are single points at those structures, at 510 eV. DD-PBE0 has 1/ε∞ = 0.248 of exact exchange, by the film's calculated ε∞, and HISS is a double range-separated hybrid. An even number of electrons was relaxed without spin, and then tested for a lower magnetic state in r²SCAN, but in the hybrids only at saddles with a narrow gap. \"HSE06, relaxed\" is no single point, but has each structure converged again in HSE06. At each charge DFT relaxed starting structures about the site, and for a full shell that stayed there a learned potential proposed more. The lowest form at the site was taken, which needn't be the lowest in the cell. Where hops were searched, it then settled, step by step, into any lower minimum that it reaches with its electrons kept, either over less than 0.2 eV or, if that minimum is no hop away, by a way no higher than its lowest hop. Values are for the settled form unless they say otherwise. A vacancy lies at that O site of the perfect film which is left over when all O are matched to those by the least movement, so it can move while trapped electrons stay on some of the same metals. An ionised one often settles at another site, and its main level then includes that move. Annealing, which wasn't done, would let an ionised one find lower sites and the glass close up further about it, and so raise its levels. Where no other start held two electrons, some moved metals or an O by 1 to 3 Å to make room for them, and how fast such a form arises is unknown. A formation energy has the Fermi level at the conduction edge, counts O from ½O₂ and H from ½H₂ at rest, and has Kumagai and Oba's correction for a charge's images. A level (q/q′) is the Fermi level at which those charges tie. Levels are counted from the same method's conduction edge in the perfect cell, with its atoms at rest, so a negative one is in the gap and a positive one in the band. A hop moves an O or H by over 1.5 Å to another site, or changes what an H is bonded to. It keeps any trapped electrons at every minimum and saddle on its way, and in r²SCAN has a barrier back of at least 0.15 eV. Its barrier is r²SCAN's highest saddle over the start, with no zero-point energy or correction for images. Where it has several, those within 0.1 eV of that one were tested too, and some lower ones, as where its prefactor is large. Its rate adds the waiting time over any of them that lengthens the wait by a quarter or more in some method. An untested one may still be the slowest. A rate is along that one way, and counts no time in any minimum but the start. A hop's end may fall further. A single hop may be undone, so these aren't the activation energies of diffusion. Rates are from harmonic transition-state theory with quantum modes and no thermal expansion, times Skodje and Truhlar's tunnelling factor for a parabolic barrier. A prefactor is one saddle's rate divided by exp(−barrier/kT), so it includes the zero-point energy, which the barrier leaves out. Every method's rate has r²SCAN's prefactor, in which any other mode within 15 cm⁻¹ of zero counts as 15. A site that has no such form, as one that traps nothing, has no value. A hop is a site's lowest of its sort in r²SCAN, even where the defect would sooner ionise. A site has no value where none of that sort was converged, and may have none where its search suggests a lower one, so those that have one needn't be typical. Nor has it one in a method in which the hop is shallow, with a filled level at its start or a counted saddle over the conduction edge or within 0.3 eV of it. Two sites of a cell that give the same values, as where they lead to one form, count once. Each quantity is over the sites that have it in all the methods shown, and a method that lacks over a fifth of its sites isn't shown. Sites are grouped by the metals about the vacant site, the hydroxyl's O or the hydride, and for a level about the O that was taken out.", "film's_making": "The film is modelled by 6 cubic and periodic cells of 150 atoms, with no surface and no hydrogen of their own. They're fully oxidised (In at +3, Y at +3), so no cation dopes them, and they have no carriers. A learned potential cooled each from a melt, at 30 K/ps from 1,900 to 700 K, at no pressure. Its cations began mixed at random, and cells so small can't show whether they would separate. 2 more of this film's cells were dropped for beginning to crystallise. r²SCAN relaxed the cells to zero pressure, though a cube keeps a shear stress, mostly of 1 to 2 GPa, and aged them: it put a vacancy (neutral, and +2) or a proton at each O, or a hydride beside each metal atom, relaxed, undid that and relaxed again, and kept forms that were over 0.04 eV lower with no O–O or metal–metal bond. A wider search can still find lower ones. A sputtered or ALD film isn't made so, and its structure may differ.", "known_errors": {"levels": "A random sample of defects was repeated, across some tens of amorphous oxides of In or Sn with various other cations. At the same structures, 34 r²SCAN levels differed in VASP by 0.03 eV, and 70 formation energies by 0.05 (root mean squares; 2 and 4% of the gap). From each method's conduction edge, 136 levels lay on average 0.53 eV higher in r²SCAN than in the RPA with G₀W₀'s edge, and 0.38 higher in HSE06 (20 and 14% of G₀W₀'s gap). DD-PBE0's and HISS's differed from the RPA's by 2 and 4% of it (root mean squares), though their gaps are 19 and 23% wider. None of those was a one-electron level, or that of a hydroxyl's own search. The following tests are of the same methods in amorphous In–Ga–Zn oxides, and not in this film. At 34 sites r²SCAN's search was repeated with twice the effort and another seed. Of their 60 forms, 49 kept their energy within 0.05 eV. Seven came out lower, by up to 0.4 eV (about 30% of r²SCAN's gap), and four higher, by up to 0.75. Forms in five compositions were relaxed again in cells eight times as large, in r²SCAN at the lower cutoff and with no new search. Some bare vacancies then gave their electrons to the band, and fell by 0.4 to 1.5 eV (30% of r²SCAN's gap or more), so the small cell can hold forms that a film wouldn't. They were all three neutral ones whose filled level lay within 0.3 eV of the conduction edge, three of 13 from there to 0.7, and seven of nine at +1 within 0.6, but none of 13 deeper forms. With electrons kept at the defect, 39 levels moved by 0.05 eV (root mean square; 4% of that gap), and 81 formation energies by 0.06, but 20 others, in which more than five atoms move over 0.5 Å, by 0.18 (15%). Where the ionised vacancy barely stays at its site, how far it settles depends on the search. ", "hops": "A random sample of defects was repeated, across some tens of amorphous oxides of In or Sn with various other cations. At the same structures, 55 r²SCAN barriers differed in VASP by 0.04 eV (root mean square; 5% of their mean). Against the RPA at the same structures, 227 barriers differed by 14% of their mean in r²SCAN, 8% in HSE06, 7% in DD-PBE0 and 18% in HISS (root mean squares). On average r²SCAN's were 7% lower, and HISS's 7% higher. The following tests are of the same methods in amorphous In–Ga–Zn oxides, and not in this film. At 34 sites r²SCAN's search was repeated with twice the effort and another seed. Of their 50 lowest barriers, 37 stayed within 0.05 eV. The rest moved by a median of 24%, and three several-fold, mostly as the defect began in another form. At the full cutoff and with opposite finite differences, 12 hops' r²SCAN prefactors moved by 0.08 of a decade (root mean square; 20%), but the harmonic approximation itself wasn't tested. Converged again in cells eight times as large, in r²SCAN at the lower cutoff, 61 barriers moved by 0.10 eV (root mean square; 12% of their mean), and most where the defect rearranges the film widely. Nine more had saddles whose filled level lay over r²SCAN's conduction edge or within 0.3 eV of it, and at least four of those ionised. Even with their electrons kept at the defect, the nine fell by 25% on average (17% in HSE06 at those structures), and two by over 75%. "}, "lab_check": {"levels": "Nothing that this method gives for defects in this film has been checked against measurements. Against six measured amorphous oxides with Sn or Mg, HSE06's gaps were on average 31% too narrow, and HISS's and DD-PBE0's 12 and 15% off (root mean squares). What follows is of the same method in oxides of In, Ga and Zn alone. We found no measured thermodynamic level or formation energy of this defect in an amorphous film, so those and their trends with composition are unchecked. In crystalline ZnO, each method makes the vacancy deep, with no stable +1 charge, as is observed. Its filled level's depth there was 32% (1.0 eV) less than its absorption peak's energy in HSE06, which misses our bar of 0.8 eV, and 9 to 11% less in DD-PBE0 and HISS. With no bar set, 53 neutral vacancies' filled levels in amorphous InGaZnO₄ were compared with the mean optical depths of states in two sorts of transistor, which were put down to vacancies only by comparison with DFT. On average HSE06's were 17 and 31% too shallow, DD-PBE0's 36 and 13% too deep, and HISS's within 15%. HSE06's gap of amorphous InGaZnO₄ is 21% under measured ones, and DD-PBE0's and HISS's are 8 to 9% over.", "hops": "Nothing that this method gives for defects in this film has been checked against measurements. Against six measured amorphous oxides with Sn or Mg, HSE06's gaps were on average 31% too narrow, and HISS's and DD-PBE0's 12 and 15% off (root mean squares). What follows is of the same method in oxides of In, Ga and Zn alone. We found no measured barrier or rate that is known to be this defect's, so these values are unchecked. Models of films' anneals and transistors' drift that were built on like calculations have missed their tests against measurements."}, "density_g/cm³": 6.63, "sites": "12 in 6 cells, each chosen at random, apart from its cell's others", "of_which_are_in_a_lower_form_of_their_cell,_to_which_the_defect_led,_and_needn't_be_typical": 3, "mean_gap_eV": {"r²SCAN": 1.56, "HSE06": 2.46, "DD-PBE0": 3.14, "HISS": 3.32, "HSE06, relaxed": 2.53}, "sites_that_trap_no_further_electrons_in_r²SCAN,_which_alone_searched_them": 1, "other_sites_by_their_stable_charge_at_the_conduction_edge,_before_any_hop": {"r²SCAN": {"+2": 10, "0": 1}, "HSE06": {"+2": 9, "0": 2}, "DD-PBE0": {"+2": 6, "0": 5}, "HISS": {"+2": 6, "0": 5}, "HSE06, relaxed": {"+2": 7, "0": 1}}, "sites_whose_lowest_way_out_found_in_r²SCAN_is_to_ionise,_by_charge": {"0": 9}, "the level (+2/0) from the conduction edge, in eV": {"sites": 11, "mean": {"r²SCAN": 0.54, "HSE06": 0.39, "DD-PBE0": 0.09, "HISS": 0.14}, "standard_deviation": {"r²SCAN": 0.46, "HSE06": 0.44, "DD-PBE0": 0.44, "HISS": 0.43}, "least": {"r²SCAN": -0.09, "HSE06": -0.18, "DD-PBE0": -0.49, "HISS": -0.44}, "most": {"r²SCAN": 1.61, "HSE06": 1.39, "DD-PBE0": 1.09, "HISS": 1.1}, "HSE06's_mean_by_the_metals": {"In3Y": "0.46 at 5 sites", "In4": "0.30 at 5 sites"}, "note": "It leaves out the 1 at which r²SCAN traps nothing, which probably lowers it. At 1 of the film's sites the form at charge 0 lies over 1 eV above another trap that its search found, and such sites raise the mean. At 1 of those 11 sites it rests on a form that is shallow in r²SCAN, with a filled level over the conduction edge or within 0.3 eV of it, and half or more of such forms ionised in a larger cell of an In–Ga–Zn oxide."}, "the level (+2/0) from the conduction edge once each charge has made the most downhill of its lowest few hops, if any, in eV": {"sites": 11, "mean": {"r²SCAN": 0.65, "HSE06": 0.5, "DD-PBE0": 0.2, "HISS": 0.24}, "standard_deviation": {"r²SCAN": 0.6, "HSE06": 0.58, "DD-PBE0": 0.59, "HISS": 0.59}, "least": {"r²SCAN": 0.16, "HSE06": 0.0, "DD-PBE0": -0.3, "HISS": -0.25}, "most": {"r²SCAN": 2.34, "HSE06": 2.14, "DD-PBE0": 1.84, "HISS": 1.9}, "HSE06's_mean_by_the_metals": {"In3Y": "0.62 at 5 sites", "In4": "0.37 at 5 sites"}, "note": "It leaves out the 1 at which r²SCAN traps nothing, which probably lowers it. At 1 of the film's sites the form at charge 0 lies over 1 eV above another trap that its search found, and such sites raise the mean. At 1 of those 11 sites it rests on a form that is shallow in r²SCAN, with a filled level over the conduction edge or within 0.3 eV of it, and half or more of such forms ionised in a larger cell of an In–Ga–Zn oxide."}, "the level (+2/0) from the conduction edge with both charges at the chosen site, before any settling elsewhere, in eV": {"sites": 11, "mean": {"r²SCAN": 0.21, "HSE06": 0.06, "DD-PBE0": -0.24, "HISS": -0.22}, "standard_deviation": {"r²SCAN": 0.55, "HSE06": 0.53, "DD-PBE0": 0.54, "HISS": 0.54}, "least": {"r²SCAN": -0.48, "HSE06": -0.64, "DD-PBE0": -0.94, "HISS": -0.94}, "most": {"r²SCAN": 1.61, "HSE06": 1.39, "DD-PBE0": 1.09, "HISS": 1.1}, "HSE06's_mean_by_the_metals": {"In3Y": "-0.01 at 5 sites", "In4": "0.02 at 5 sites"}, "note": "It leaves out the 1 at which r²SCAN traps nothing, which probably lowers it. At 1 of the film's sites the form at charge 0 lies over 1 eV above another trap that its search found, and such sites raise the mean. At 1 of those 11 sites it rests on a form that is shallow in r²SCAN, with a filled level over the conduction edge or within 0.3 eV of it, and half or more of such forms ionised in a larger cell of an In–Ga–Zn oxide."}, "the formation energy at charge +2, in eV": {"sites": 12, "mean": {"r²SCAN": 2.8, "HSE06": 2.85, "DD-PBE0": 3.47, "HISS": 3.83, "HSE06, relaxed": 2.9}, "standard_deviation": {"r²SCAN": 0.54, "HSE06": 0.53, "DD-PBE0": 0.53, "HISS": 0.54, "HSE06, relaxed": 0.52}, "least": {"r²SCAN": 1.99, "HSE06": 2.08, "DD-PBE0": 2.71, "HISS": 3.11, "HSE06, relaxed": 2.13}, "most": {"r²SCAN": 3.69, "HSE06": 3.68, "DD-PBE0": 4.3, "HISS": 4.8, "HSE06, relaxed": 3.74}, "HSE06's_mean_by_the_metals": {"In3Y": "2.93 at 6 sites", "In4": "2.81 at 3 sites"}}, "the formation energy at charge 0, in eV": {"sites": 11, "mean": {"r²SCAN": 3.85, "HSE06": 3.6, "DD-PBE0": 3.62, "HISS": 4.08}, "standard_deviation": {"r²SCAN": 1.01, "HSE06": 1.0, "DD-PBE0": 1.01, "HISS": 1.03}, "least": {"r²SCAN": 3.01, "HSE06": 2.79, "DD-PBE0": 2.81, "HISS": 3.16}, "most": {"r²SCAN": 6.74, "HSE06": 6.45, "DD-PBE0": 6.49, "HISS": 7.0}, "HSE06's_mean_by_the_metals": {"In3Y": "3.93 at 5 sites", "In4": "3.29 at 5 sites"}, "note": "At 1 of the film's sites the form at charge 0 lies over 1 eV above another trap that its search found, and such sites raise the mean. At 1 of those 11 sites it rests on a form that is shallow in r²SCAN, with a filled level over the conduction edge or within 0.3 eV of it, and half or more of such forms ionised in a larger cell of an In–Ga–Zn oxide."}, "the trapped electrons' Kohn–Sham level, where it's the highest filled one, at charge 0, from the conduction edge, in eV": {"sites": 11, "mean": {"r²SCAN": -0.49, "HSE06": -0.94, "DD-PBE0": -1.58, "HISS": -1.35}, "standard_deviation": {"r²SCAN": 0.23, "HSE06": 0.28, "DD-PBE0": 0.29, "HISS": 0.35}, "least": {"r²SCAN": -0.93, "HSE06": -1.47, "DD-PBE0": -2.13, "HISS": -2.0}, "most": {"r²SCAN": -0.08, "HSE06": -0.4, "DD-PBE0": -1.01, "HISS": -0.67}, "HSE06's_mean_by_the_metals": {"In3Y": "-0.99 at 5 sites", "In4": "-0.90 at 5 sites"}, "note": "It leaves out any site whose level is buried in the valence band in one of these methods, and so may be too shallow. At 1 of those 11 sites it rests on a form that is shallow in r²SCAN, with a filled level over the conduction edge or within 0.3 eV of it, and half or more of such forms ionised in a larger cell of an In–Ga–Zn oxide."}, "the barrier of the lowest hop found at charge +2 (the vacancy moves), in eV": {"sites": 11, "mean": {"r²SCAN": 0.64, "HSE06": 0.66, "DD-PBE0": 0.67, "HISS": 0.72, "HSE06, relaxed": 0.66}, "standard_deviation": {"r²SCAN": 0.39, "HSE06": 0.39, "DD-PBE0": 0.39, "HISS": 0.41, "HSE06, relaxed": 0.4}, "least": {"r²SCAN": 0.22, "HSE06": 0.21, "DD-PBE0": 0.21, "HISS": 0.2, "HSE06, relaxed": 0.21}, "most": {"r²SCAN": 1.44, "HSE06": 1.42, "DD-PBE0": 1.42, "HISS": 1.39, "HSE06, relaxed": 1.43}, "HSE06's_mean_by_the_metals": {"In3Y": "0.70 at 5 sites", "In4": "0.55 at 3 sites"}}, "log10 of the rate per second of the lowest hop found at charge +2 (the vacancy moves), at 100 °C": {"sites": 11, "mean": {"r²SCAN": 4.4, "HSE06": 4.0, "DD-PBE0": 4.0, "HISS": 3.2, "HSE06, relaxed": 4.1}, "standard_deviation": {"r²SCAN": 5.2, "HSE06": 5.2, "DD-PBE0": 5.2, "HISS": 5.3, "HSE06, relaxed": 5.3}}, "log10 of the rate per second of the lowest hop found at charge +2 (the vacancy moves), at 250 °C": {"sites": 11, "mean": {"r²SCAN": 6.9, "HSE06": 6.6, "DD-PBE0": 6.6, "HISS": 6.0, "HSE06, relaxed": 6.6}, "standard_deviation": {"r²SCAN": 3.8, "HSE06": 3.8, "DD-PBE0": 3.7, "HISS": 3.8, "HSE06, relaxed": 3.8}}, "log10 of the rate per second of the lowest hop found at charge +2 (the vacancy moves), at 400 °C": {"sites": 11, "mean": {"r²SCAN": 8.2, "HSE06": 8.0, "DD-PBE0": 8.0, "HISS": 7.5, "HSE06, relaxed": 8.0}, "standard_deviation": {"r²SCAN": 3.0, "HSE06": 2.9, "DD-PBE0": 2.9, "HISS": 3.0, "HSE06, relaxed": 3.0}}, "the barrier of the lowest hop found at charge 0 (the vacancy moves), in eV": {"sites": 5, "mean": {"DD-PBE0": 1.32, "HISS": 1.48}, "standard_deviation": {"DD-PBE0": 0.46, "HISS": 0.57}, "least": {"DD-PBE0": 0.61, "HISS": 0.7}, "most": {"DD-PBE0": 1.83, "HISS": 2.04}, "note": "In r²SCAN the defect would probably ionise first at 4 of them, and the hop is shallow at 5 of them, where a larger cell would probably lower its barrier."}, "log10 of the rate per second of the lowest hop found at charge 0 (the vacancy moves), at 100 °C": {"sites": 5, "mean": {"DD-PBE0": -4.6, "HISS": -6.8}, "standard_deviation": {"DD-PBE0": 6.2, "HISS": 7.5}}, "log10 of the rate per second of the lowest hop found at charge 0 (the vacancy moves), at 250 °C": {"sites": 5, "mean": {"DD-PBE0": 0.5, "HISS": -1.1}, "standard_deviation": {"DD-PBE0": 4.5, "HISS": 5.3}}, "log10 of the rate per second of the lowest hop found at charge 0 (the vacancy moves), at 400 °C": {"sites": 5, "mean": {"DD-PBE0": 3.3, "HISS": 2.1}, "standard_deviation": {"DD-PBE0": 3.5, "HISS": 4.1}}}